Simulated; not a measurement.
{"formula": "Ca2YRuO6", "space_group": "P2_1/c", "property": "altermagnetism and spin splitting", "method": {"name": "r²SCAN", "program": "dft", "known_error": "Its classing of a given order agreed with a second analysis for all 137 antiferromagnets in our tests, so it is as sure as the calculated order and structure."}, "notes": ["These values belong to the calculated collinear order, which may well not be the real one, and another order would have others.", "The remaining notes are on the crystal's structure and ground state.", "r²SCAN can choose the wrong magnetic order, or give one to a crystal that really has none."], "caution": "Some of these results are doubtful; see the notes after them.", "structure": {"cell": {"a": 5.54, "b": 5.765, "c": 9.664, "beta": 124.46}, "sites": [["Ca", "4e", 0.2653, 0.0569, 0.7486], ["Y", "2a", 0, 0, 0], ["Ru", "2d", 0.5, 0, 0.5], ["O", "4e", 0.159, 0.0442, 0.2686], ["O", "4e", 0.269, 0.6851, 0.0539], ["O", "4e", 0.3838, 0.2178, 0.0624]], "relaxed_in": "r²SCAN", "starting_structure": "a calculated one from the Alexandria database"}, "values": {"is_altermagnet": false, "largest_spin_moment_within_a_sphere_μB": 1.61, "best_other_order_less_best_altermagnet_meV_per_magnetic_atom": -0.3}, "ground_state": {"method": "r²SCAN", "program": "dft", "energy_above_hull_meV_per_atom": 8, "magnetic_order": "antiferromagnetic"}, "notes_on_the_results": {"notes": ["In the calculated order, spins are opposed in all of the Ru–Ru pairs at 5.54 Å and in half at 5.63 Å. The real crystal's pattern can be another.", "It isn't an altermagnet, since a translation takes one spin's atoms to the other's, which makes the two spins' bands the same at every k-point. Of the orders that were searched, the best altermagnet lies within 0.5 meV per Ru of it, which is too close to rank. That compares the best order of each sort on the structure and k-points of the search's rougher runs, and so leaves out what each gains by relaxing. The two oppose about the same shares of the near pairs of spins, so a list of orders by those shares may show them as one.", "The remaining notes are on the crystal's structure and ground state.", "Without a U, the gap in r²SCAN of a compound with moments on an open d shell can be several times too narrow.", "The ground state leaves out spin–orbit coupling, which is strong on Ru, and can change or remove the moments, and with them the order and any gap."]}}